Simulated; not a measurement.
{"series": "Ions by the loss of X from SnH2X2, in the gas", "what_changes": "the ligand X", "about": "These values are gathered from the members' own records, and the series may have further members that aren't given here. A pair of members is compared in the methods that have both. The methods disagree on it if two put it in opposite orders, each by more than any stated margin, and it's otherwise too close to tell if one is within that margin. Signs are counted likewise. A percentage is null where the mean size is within the margin. Agreement between methods doesn't show that they're right.", "quantities": [{"quantity": "the threshold at 0 K of dissociative attachment, with the electron on what is lost, in eV", "methods_and_checks": ["A threshold is the least energy that an electron has to bring for the parts at rest, with no barrier or resonance calculated, and a negative one means that the step gives out energy. Single points in PySCF, in a triple-zeta basis with diffuse functions (quadruple zeta for CCSD(T)), on ωB97X-D3(BJ) structures, with a shared spin–orbit shift and, unless the value is vertical, zero-point energy. A member may never have been made. Each ion has the lowest form that any start reached. Other isomers weren't searched for, and may lie lower. Thresholds of attachment aren't checked against measurements."], "members": [{"member": "e⁻ + SnH2Me2 → SnH2Me + CH3⁻ (X = Me)", "ωB97M-V": 2.9, "PBE0-D3(BJ)": 2.94, "r²SCAN-D4": 2.81, "B2GP-PLYP-D3(BJ)": 2.95, "CCSD(T)": 2.91}, {"member": "e⁻ + SnH2Et2 → SnH2Et + C2H5⁻ (X = Et)", "ωB97M-V": 2.97, "PBE0-D3(BJ)": 3.01, "r²SCAN-D4": 2.87, "B2GP-PLYP-D3(BJ)": 3.05, "CCSD(T)": 3.01}, {"member": "e⁻ + SnH2F2 → SnH2F + F⁻ (X = F)", "ωB97M-V": 1.7, "PBE0-D3(BJ)": 1.67, "r²SCAN-D4": 1.7, "B2GP-PLYP-D3(BJ)": 1.67, "CCSD(T)": 1.78}, {"member": "e⁻ + SnH2Cl2 → SnH2Cl + Cl⁻ (X = Cl)", "ωB97M-V": 0.31, "PBE0-D3(BJ)": 0.33, "r²SCAN-D4": 0.27, "B2GP-PLYP-D3(BJ)": 0.35, "CCSD(T)": 0.38}, {"member": "e⁻ + SnH2Br2 → SnH2Br + Br⁻ (X = Br)", "ωB97M-V": 0.01, "PBE0-D3(BJ)": 0.04, "r²SCAN-D4": -0.04, "B2GP-PLYP-D3(BJ)": 0.08, "CCSD(T)": 0.05}, {"member": "e⁻ + SnH2I2 → SnH2I + I⁻ (X = I)", "ωB97M-V": -0.36, "PBE0-D3(BJ)": -0.31, "r²SCAN-D4": -0.42, "B2GP-PLYP-D3(BJ)": -0.23, "CCSD(T)": -0.32}, {"member": "e⁻ + SnH2(NH2)2 → SnH2(NH2) + NH2⁻ (X = NH2, amido)", "ωB97M-V": 2.46, "PBE0-D3(BJ)": 2.45, "r²SCAN-D4": 2.33, "B2GP-PLYP-D3(BJ)": 2.46, "CCSD(T)": 2.46}, {"member": "e⁻ + SnH2(NMe2)2 → SnH2(NMe2) + NMe2⁻ (X = NMe2, dimethylamido)", "ωB97M-V": 1.99, "PBE0-D3(BJ)": 1.89, "r²SCAN-D4": 1.69, "B2GP-PLYP-D3(BJ)": 2.02, "CCSD(T)": 2.07}, {"member": "e⁻ + SnH2(OH)2 → SnH2(OH) + OH⁻ (X = OH, hydroxo)", "ωB97M-V": 2.23, "PBE0-D3(BJ)": 2.22, "r²SCAN-D4": 2.17, "B2GP-PLYP-D3(BJ)": 2.21, "CCSD(T)": 2.25}, {"member": "e⁻ + SnH2(OMe)2 → SnH2(OMe) + OCH3⁻ (X = OMe, methoxo)", "ωB97M-V": 1.83, "PBE0-D3(BJ)": 1.75, "r²SCAN-D4": 1.68, "B2GP-PLYP-D3(BJ)": 1.87, "CCSD(T)": 1.93}], "agreement": {"margin": 0.05, "all methods": {"on_each_member's_sign": {"agree": 9, "disagree": 0, "too_close_to_tell": 1}, "on_each_pair's_order": {"agree": 42, "disagree": 0, "too_close_to_tell": 3}}, "PBE0-D3(BJ) against ωB97M-V": {"on_each_member's_sign": {"agree": 9, "disagree": 0, "too_close_to_tell": 1}, "on_each_pair's_order": {"agree": 45, "disagree": 0}, "mean_difference": -0.005, "mean_absolute_difference_as_percent_of_the_mean_size": 2.4, "mean_absolute_difference_in_changes_between_members_as_percent_of_their_mean_size": 4.3}, "r²SCAN-D4 against ωB97M-V": {"on_each_member's_sign": {"agree": 9, "disagree": 0, "too_close_to_tell": 1}, "on_each_pair's_order": {"agree": 42, "disagree": 0, "too_close_to_tell": 3}, "mean_difference": -0.098, "mean_absolute_difference_as_percent_of_the_mean_size": 5.8, "mean_absolute_difference_in_changes_between_members_as_percent_of_their_mean_size": 6.4}, "B2GP-PLYP-D3(BJ) against ωB97M-V": {"on_each_member's_sign": {"agree": 9, "disagree": 0, "too_close_to_tell": 1}, "on_each_pair's_order": {"agree": 45, "disagree": 0}, "mean_difference": 0.039, "mean_absolute_difference_as_percent_of_the_mean_size": 2.9, "mean_absolute_difference_in_changes_between_members_as_percent_of_their_mean_size": 4.1}, "CCSD(T) against ωB97M-V": {"on_each_member's_sign": {"agree": 9, "disagree": 0, "too_close_to_tell": 1}, "on_each_pair's_order": {"agree": 45, "disagree": 0}, "mean_difference": 0.048, "mean_absolute_difference_as_percent_of_the_mean_size": 2.9, "mean_absolute_difference_in_changes_between_members_as_percent_of_their_mean_size": 2.8}}}, {"quantity": "the threshold at 0 K of dissociative ionisation, in eV", "methods_and_checks": ["A threshold is the least energy that an electron has to bring for the parts at rest, with no barrier or resonance calculated, and a negative one means that the step gives out energy. Single points in PySCF, in a triple-zeta basis with diffuse functions (quadruple zeta for CCSD(T)), on ωB97X-D3(BJ) structures, with a shared spin–orbit shift and, unless the value is vertical, zero-point energy. A member may never have been made. Each ion has the lowest form that any start reached. Other isomers weren't searched for, and may lie lower. The check that follows covers only the members that are marked as within it. On 16 measured thresholds of dissociative ionisation (of halomethanes, three hydrides and three carbonyls), ωB97M-V is off by a mean of 0.25 eV (2.1%), which passes the limit of 3% that was set beforehand, as do its trends."], "members": [{"member": "e⁻ + SnH2Me2 → SnH2Me⁺ + CH3 + 2 e⁻ (X = Me)", "ωB97M-V": 10.02, "PBE0-D3(BJ)": 9.97, "r²SCAN-D4": 9.89, "B2GP-PLYP-D3(BJ)": 9.97, "CCSD(T)": 10.09}, {"member": "e⁻ + SnH2Et2 → SnH2Et⁺ + C2H5 + 2 e⁻ (X = Et)", "ωB97M-V": 9.7, "PBE0-D3(BJ)": 9.61, "r²SCAN-D4": 9.54, "B2GP-PLYP-D3(BJ)": 9.66, "CCSD(T)": 9.81}, {"member": "e⁻ + SnH2F2 → SnH2F⁺ + F + 2 e⁻ (X = F)", "ωB97M-V": 13.07, "PBE0-D3(BJ)": 12.98, "r²SCAN-D4": 13.16, "B2GP-PLYP-D3(BJ)": 13.07, "CCSD(T)": 13.17}, {"member": "e⁻ + SnH2Cl2 → SnH2Cl⁺ + Cl + 2 e⁻ (X = Cl)", "ωB97M-V": 11.72, "PBE0-D3(BJ)": 11.7, "r²SCAN-D4": 11.79, "B2GP-PLYP-D3(BJ)": 11.67, "CCSD(T)": 11.74}, {"member": "e⁻ + SnH2Br2 → SnH2Br⁺ + Br + 2 e⁻ (X = Br)", "ωB97M-V": 10.95, "PBE0-D3(BJ)": 11.03, "r²SCAN-D4": 11.11, "B2GP-PLYP-D3(BJ)": 11.0, "CCSD(T)": 11.03}, {"member": "e⁻ + SnH2I2 → SnH2I⁺ + I + 2 e⁻ (X = I)", "ωB97M-V": 10.12, "PBE0-D3(BJ)": 10.21, "r²SCAN-D4": 10.22, "B2GP-PLYP-D3(BJ)": 10.18, "CCSD(T)": 10.15}, {"member": "e⁻ + SnH2(NH2)2 → SnH2(NH2)⁺ + NH2 + 2 e⁻ (X = NH2, amido)", "ωB97M-V": 10.03, "PBE0-D3(BJ)": 9.94, "r²SCAN-D4": 9.91, "B2GP-PLYP-D3(BJ)": 9.99, "CCSD(T)": 10.09}, {"member": "e⁻ + SnH2(NMe2)2 → SnH2(NMe2)⁺ + NMe2 + 2 e⁻ (X = NMe2, dimethylamido)", "ωB97M-V": 9.1, "PBE0-D3(BJ)": 8.95, "r²SCAN-D4": 8.85, "B2GP-PLYP-D3(BJ)": 9.04, "CCSD(T)": 9.15}, {"member": "e⁻ + SnH2(OH)2 → SnH2(OH)⁺ + OH + 2 e⁻ (X = OH, hydroxo)", "ωB97M-V": 11.38, "PBE0-D3(BJ)": 11.29, "r²SCAN-D4": 11.36, "B2GP-PLYP-D3(BJ)": 11.38, "CCSD(T)": 11.5}, {"member": "e⁻ + SnH2(OMe)2 → SnH2(OMe)⁺ + OCH3 + 2 e⁻ (X = OMe, methoxo)", "ωB97M-V": 10.6, "PBE0-D3(BJ)": 10.45, "r²SCAN-D4": 10.47, "B2GP-PLYP-D3(BJ)": 10.63, "CCSD(T)": 10.76}], "agreement": {"margin": 0.05, "all methods": {"on_each_member's_sign": {"agree": 10, "disagree": 0}, "on_each_pair's_order": {"agree": 44, "disagree": 0, "too_close_to_tell": 1}}, "PBE0-D3(BJ) against ωB97M-V": {"on_each_member's_sign": {"agree": 10, "disagree": 0}, "on_each_pair's_order": {"agree": 44, "disagree": 0, "too_close_to_tell": 1}, "mean_difference": -0.056, "mean_absolute_difference_as_percent_of_the_mean_size": 0.8, "mean_absolute_difference_in_changes_between_members_as_percent_of_their_mean_size": 7.1}, "r²SCAN-D4 against ωB97M-V": {"on_each_member's_sign": {"agree": 10, "disagree": 0}, "on_each_pair's_order": {"agree": 44, "disagree": 0, "too_close_to_tell": 1}, "mean_difference": -0.039, "mean_absolute_difference_as_percent_of_the_mean_size": 1.2, "mean_absolute_difference_in_changes_between_members_as_percent_of_their_mean_size": 12.2}, "B2GP-PLYP-D3(BJ) against ωB97M-V": {"on_each_member's_sign": {"agree": 10, "disagree": 0}, "on_each_pair's_order": {"agree": 44, "disagree": 0, "too_close_to_tell": 1}, "mean_difference": -0.01, "mean_absolute_difference_as_percent_of_the_mean_size": 0.4, "mean_absolute_difference_in_changes_between_members_as_percent_of_their_mean_size": 3.9}, "CCSD(T) against ωB97M-V": {"on_each_member's_sign": {"agree": 10, "disagree": 0}, "on_each_pair's_order": {"agree": 44, "disagree": 0, "too_close_to_tell": 1}, "mean_difference": 0.08, "mean_absolute_difference_as_percent_of_the_mean_size": 0.7, "mean_absolute_difference_in_changes_between_members_as_percent_of_their_mean_size": 3.9}}}, {"quantity": "the threshold at 0 K of dissociative attachment, with the electron on what remains, in eV", "methods_and_checks": ["A threshold is the least energy that an electron has to bring for the parts at rest, with no barrier or resonance calculated, and a negative one means that the step gives out energy. Single points in PySCF, in a triple-zeta basis with diffuse functions (quadruple zeta for CCSD(T)), on ωB97X-D3(BJ) structures, with a shared spin–orbit shift and, unless the value is vertical, zero-point energy. A member may never have been made. Each ion has the lowest form that any start reached. Other isomers weren't searched for, and may lie lower. Thresholds of attachment aren't checked against measurements."], "members": [{"member": "e⁻ + SnH2Me2 → SnH2Me⁻ + CH3 (X = Me)", "ωB97M-V": 1.25, "PBE0-D3(BJ)": 1.21, "r²SCAN-D4": 1.0, "B2GP-PLYP-D3(BJ)": 1.22, "CCSD(T)": 1.22}, {"member": "e⁻ + SnH2Et2 → SnH2Et⁻ + C2H5 (X = Et)", "ωB97M-V": 0.98, "PBE0-D3(BJ)": 0.94, "r²SCAN-D4": 0.72, "B2GP-PLYP-D3(BJ)": 0.99, "CCSD(T)": 1.0}, {"member": "e⁻ + SnH2F2 → SnH2F⁻ + F (X = F)", "ωB97M-V": 2.68, "PBE0-D3(BJ)": 2.6, "r²SCAN-D4": 2.71, "B2GP-PLYP-D3(BJ)": 2.69, "CCSD(T)": 2.75}, {"member": "e⁻ + SnH2Cl2 → SnH2Cl⁻ + Cl (X = Cl)", "ωB97M-V": 1.35, "PBE0-D3(BJ)": 1.36, "r²SCAN-D4": 1.36, "B2GP-PLYP-D3(BJ)": 1.32, "CCSD(T)": 1.32}, {"member": "e⁻ + SnH2Br2 → SnH2Br⁻ + Br (X = Br)", "ωB97M-V": 0.64, "PBE0-D3(BJ)": 0.76, "r²SCAN-D4": 0.76, "B2GP-PLYP-D3(BJ)": 0.73, "CCSD(T)": 0.67}, {"member": "e⁻ + SnH2I2 → SnH2I⁻ + I (X = I)", "ωB97M-V": -0.11, "PBE0-D3(BJ)": 0.04, "r²SCAN-D4": -0.03, "B2GP-PLYP-D3(BJ)": 0.03, "CCSD(T)": -0.09}, {"member": "e⁻ + SnH2(NH2)2 → SnH2(NH2)⁻ + NH2 (X = NH2, amido)", "ωB97M-V": 1.36, "PBE0-D3(BJ)": 1.3, "r²SCAN-D4": 1.17, "B2GP-PLYP-D3(BJ)": 1.36, "CCSD(T)": 1.36}, {"member": "e⁻ + SnH2(NMe2)2 → SnH2(NMe2)⁻ + NMe2 (X = NMe2, dimethylamido)", "ωB97M-V": 0.57, "PBE0-D3(BJ)": 0.51, "r²SCAN-D4": 0.33, "B2GP-PLYP-D3(BJ)": 0.66, "CCSD(T)": 0.67}, {"member": "e⁻ + SnH2(OH)2 → SnH2(OH)⁻ + OH (X = OH, hydroxo)", "ωB97M-V": 1.87, "PBE0-D3(BJ)": 1.8, "r²SCAN-D4": 1.8, "B2GP-PLYP-D3(BJ)": 1.9, "CCSD(T)": 1.93}, {"member": "e⁻ + SnH2(OMe)2 → SnH2(OMe)⁻ + OCH3 (X = OMe, methoxo)", "ωB97M-V": 1.1, "PBE0-D3(BJ)": 1.0, "r²SCAN-D4": 0.96, "B2GP-PLYP-D3(BJ)": 1.22, "CCSD(T)": 1.25}], "agreement": {"margin": 0.05, "all methods": {"on_each_member's_sign": {"agree": 9, "disagree": 0, "too_close_to_tell": 1}, "on_each_pair's_order": {"agree": 41, "disagree": 0, "too_close_to_tell": 4}}, "PBE0-D3(BJ) against ωB97M-V": {"on_each_member's_sign": {"agree": 9, "disagree": 0, "too_close_to_tell": 1}, "on_each_pair's_order": {"agree": 44, "disagree": 0, "too_close_to_tell": 1}, "mean_difference": -0.017, "mean_absolute_difference_as_percent_of_the_mean_size": 6.1, "mean_absolute_difference_in_changes_between_members_as_percent_of_their_mean_size": 10.6}, "r²SCAN-D4 against ωB97M-V": {"on_each_member's_sign": {"agree": 9, "disagree": 0, "too_close_to_tell": 1}, "on_each_pair's_order": {"agree": 42, "disagree": 0, "too_close_to_tell": 3}, "mean_difference": -0.091, "mean_absolute_difference_as_percent_of_the_mean_size": 11.7, "mean_absolute_difference_in_changes_between_members_as_percent_of_their_mean_size": 19.8}, "B2GP-PLYP-D3(BJ) against ωB97M-V": {"on_each_member's_sign": {"agree": 9, "disagree": 0, "too_close_to_tell": 1}, "on_each_pair's_order": {"agree": 43, "disagree": 0, "too_close_to_tell": 2}, "mean_difference": 0.043, "mean_absolute_difference_as_percent_of_the_mean_size": 4.6, "mean_absolute_difference_in_changes_between_members_as_percent_of_their_mean_size": 8.4}, "CCSD(T) against ωB97M-V": {"on_each_member's_sign": {"agree": 10, "disagree": 0}, "on_each_pair's_order": {"agree": 42, "disagree": 0, "too_close_to_tell": 3}, "mean_difference": 0.039, "mean_absolute_difference_as_percent_of_the_mean_size": 4.3, "mean_absolute_difference_in_changes_between_members_as_percent_of_their_mean_size": 7.7}}}]}